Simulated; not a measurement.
{"formula": "C6H2CaO4S", "space_group": "Pbcm", "property": "effective masses", "method": {"name": "r²SCAN+rVV10 without spin–orbit coupling or phonons, as the bare bands' conductivity masses, averaged over each edge's carriers at 300 K", "program": "The DFT code and BoltzTraP2 26.3.1"}, "notes": ["A carrier's mass is the harmonic mean over directions.", "The distance to the next band is the least at one k-point, among the states within 0.1 eV of the edge.", "Values are capped at 50 mₑ. A heavier mass is only rough, and the interpolation's noise can make it far too light.", "Coordinates of k are in the reciprocal axes of the conventional cell.", "The remaining notes are on the crystal's structure and ground state.", "The gap in r²SCAN+rVV10 is typically 20 to 30% too narrow, by our tests."], "caution": "Some of these results are doubtful; see the notes after them.", "structure": {"cell": {"a": 5.333, "b": 6.816, "c": 18.079}, "sites": [["Ca", "4c", 0.1562, 0.25, 0], ["H", "8e", 0.1058, 0.5265, 0.1768], ["C", "8e", 0.0479, 0.5219, 0.7112], ["C", "8e", 0.2679, 0.5951, 0.6822], ["C", "8e", 0.3366, 0.6124, 0.6036], ["O", "8e", 0.1686, 0.5641, 0.5562], ["O", "8e", 0.4482, 0.1712, 0.5877], ["S", "4d", 0.4725, 0.8332, 0.25]], "relaxed_in": "r²SCAN+rVV10", "starting_structure": "a measured one from the Crystallography Open Database"}, "values": {"electron_mass_mₑ": 3.6, "electron_masses_by_direction_mₑ": {"along a": 2.0, "along c": 4.0, "along b": 11}, "electron_density_of_states_mass_mₑ": 3.4, "effective_density_of_conduction_states_at_300_K_per_cm3": 1.6e+20, "conduction_bottom_at": "zone-boundary point k = (0.5, 0, 0)", "distance_to_the_next_conduction_band_eV": 0.0, "hole_mass_mₑ": 2.3, "hole_masses_by_direction_mₑ": {"along b": 0.92, "along a": 4.5, "along c": "over 50"}, "hole_density_of_states_mass_mₑ": 6.0, "effective_density_of_valence_states_at_300_K_per_cm3": 3.7e+20, "valence_top_at": "near k = (0.33, 0, 0.17)", "distance_to_the_next_valence_band_eV": 0.0}, "ground_state": {"method": "r²SCAN+rVV10", "program": "dft", "energy_above_hull_meV_per_atom": 182, "magnetic_order": "none"}, "notes_on_the_results": {"notes": ["Holes, whose edge lies at a point near k = (0.33, 0, 0.17): 0.92 mₑ along b, 4.51 along a and over 400 along c, with a harmonic mean of 2.28. Their density-of-states mass, with all bands and valleys, is 6.04 mₑ. Two bands meet at the edge, to within 5 meV."], "on_the_method": {"known_error": "We have no test on bands as narrow as its electrons', whose masses depend strongly on the functional, and whose real carriers often hop as small polarons, while in our tests the holes' masses of nine semiconductors were 13% off HSE06's."}}, "run_times": {"this_property": ["r²SCAN+rVV10 single point with band energies, 7 runs (56 atoms, 16 k-points): from 6 s (bands at 1 k-point) to 1.9 min (bands at 320 k-points) on 16 vCPUs (AMD EPYC), summing to 6.0 min.", "BoltzTraP2, band interpolation and Boltzmann transport (56 atoms, 12 bands, 379 irreducible k-points): 10 s on 4 vCPUs (AMD EPYC).", "Together these used 97 vCPU-minutes."]}}